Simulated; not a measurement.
{"formula": "Ba4HfTi3O12", "space_group": "I4mm", "property": "barrier to an ion's migration", "of": {"ion": "Ba", "charge": 2, "mechanism": "interstitial", "path": "the easiest"}, "method": {"name": "HSE06 in a supercell, on paths from nudged elastic bands in the learned potential PET-OMat", "program": "The DFT code, with UPET 0.3.1 and ASE 3.30 for the paths", "known_error": "In our tests on 21 barriers of charged defects in insulators, nearly all of them vacancies, HSE06 missed the measured one by 0.16 eV on average and was too low in 17, where r²SCAN missed by 0.13 eV."}, "notes": ["The barrier is the least energy, above the lowest form of one isolated interstitial, at which the hops that were found join into an endless path. The energy to make the interstitial, its binding to other defects, and zero-point motion are left out.", "Each energy has its own size correction, for the strain between the defect and its periodic copies, which the potential finds in a cell of 320 atoms.", "HSE06 samples the supercell's whole zone with one special k-point.", "Within one search, any second potential only recalculates the energies, with no atom moved, and its figures aren't given here.", "The search follows a limited number of forms and hops, and can miss a lower path.", "Fixed settings of the search for hops, unless a run says otherwise: BFGS relaxes the defect's forms to 0.015 eV/Å or for 150 steps, whichever comes first. A band starts with 5 to 9 images between its ends, and has springs of 1 eV/Å² and the improved tangent. FIRE moves it to 0.3 eV/Å or for 25 steps, and then, with its top image climbing and looser limits for the others, to 0.04 eV/Å or for 80 steps. A band that passes a resting place is split there. A top image that hasn't settled is then moved on its own, by BFGS. A hop is given up if its ends relax to other places, if over 0.12 eV/Å is left on its top image, or if an atom jumps over 2.2 Å between images. In a larger cell BFGS relaxes each form and saddle to 0.01 eV/Å or for 110 steps, with a saddle kept from moving along its band. Any band still running 120 minutes into the search is stopped, and so is any relaxation at 180 minutes.", "Fixed settings of DFT's correction of a hop: it takes up to 10 quasi-Newton steps, which start from the potential's force constants and move no atom over 0.2 Å. They end once the next is predicted to change the energy by under 0.02 eV, or 0.06 after the last that is allowed, and that change is added. A saddle whose first forces reach 0.15 eV/Å (rms) is also tested by a step off it, if any step is left. HSE06 takes its own such steps after the semilocal functional's, from that one's geometry and force constants wherever it has settled the cell.", "The values leave out spin–orbit coupling.", "The remaining notes are on the crystal's structure and ground state.", "The gap in r²SCAN is typically 20 to 30% too narrow, by our tests."], "caution": "Some of these results are doubtful; see the notes after them.", "structure": {"cell": {"a": 8.061, "c": 8.185}, "sites": [["Ba", "8c", 0.2493, 0.2493, 0], ["Hf", "2a", 0, 0, 0.2527], ["Ti", "2a", 0, 0, 0.7507], ["Ti", "4b", 0, 0.5, 0.2377], ["O", "2a", 0, 0, 0.0001], ["O", "2a", 0, 0, 0.5129], ["O", "4b", 0, 0.5, 0.0154], ["O", "8d", 0.2496, 0, 0.7557], ["O", "8d", 0.2574, 0, 0.2584]], "relaxed_in": "r²SCAN", "starting_structure": "an ordered model of a disordered alloy, made by putting other elements into a structure from the Materials Project or the Crystallography Open Database and relaxing it with the learned potential PET-OMat"}, "values": {"barrier_eV": 0.12, "path_crosses_the_crystal": "along c", "hops_calculated_in_DFT": [{"between": "form D and form C", "length_Å": 1.32, "saddle_above_the_lowest_form_eV": 0.12}, {"between": "form D and form C", "atoms_move_by_Å": [1.37, 1.29], "saddle_above_the_lowest_form_eV": 0.12}], "energy_above_the_lowest_form_eV": {"form B": 0.0, "form D": 0.02, "form A": 0.04, "form C": 0.12}, "size_correction_in_the_barrier_eV": 0.0, "by_the_learned_potential_alone": {"barrier_eV": 0.11, "energies_along_the_limiting_hop_without_size_correction_eV": [0.01, 0.03, 0.1, 0.06, 0.03, 0.02, 0.01], "limiting_hop_bows_by_Å": 0.0}}, "ground_state": {"method": "r²SCAN", "program": "dft", "energy_above_hull_meV_per_atom": 8, "magnetic_order": "none"}, "notes_on_the_results": {"notes": ["The supercell has 80 atoms and repeats every 11.4 Å, with the crystal's lattice held. The interstitial is made by adding Ba²⁺, against a uniform background charge, so no polaron goes with it. The lattice is r²SCAN's, and HSE06's own could give another barrier. PET-MAD was tried first, but didn't reach the saddle of a hop that might decide the barrier. The potential has no notion of charge, so its own energies may be those of another charge.", "The potential's own values, the hops' lengths and the size corrections come from structures that the learned potential PET-OMat relaxed and DFT didn't. The potential was trained on PBE, and has no notion of charge.", "In PET-OMat the perfect supercell is slightly unstable: relaxed from small random shifts, its atoms end up to 0.13 Å from their sites, and its energy falls by 2.9 meV per atom, or 0.23 eV in all. The hops are those of the distorted supercell, with one of each kind standing for the rest.", "As the potential relaxes it, without DFT, the interstitial can rest in several forms. Form A is at (0.23, 0.50, 0.10), with 3 O at 2.26 to 2.43 Å, 1 more O at 2.75 Å and 2 Ti at 2.76 to 2.89 Å (1 atom of O has moved 1.1 Å). Form B, which is 0.01 eV higher, is at (0.04, 0.32, 0.96), with 4 O at 2.26 to 2.55 Å, 1 more O at 2.66 Å and 3 Ti at 2.74 to 3.17 Å. Form C, which is 0.07 eV higher, is a pair of Ba atoms 2.69 Å apart, in place of one on a site of Ba. Form D, which is 0.03 eV higher, is at (0.20, 0.20, 0.81), with 4 O at 2.27 to 2.52 Å, 1 more O at 2.67 Å and 3 Ti at 2.79 to 3.13 Å.", "The limiting hop runs uphill nearly all the way, so the barrier is the interstitial's own energy at its upper end, from which it has next to no barrier against falling back. The path that was followed crosses the crystal along c. With other hops, which only the potential followed here and puts no higher than the limiting one, a path crosses the crystal in all three directions. As the potential relaxes it, form B has equivalent places 0.6 Å apart, which the search counts as one. No saddle was sought for the step between them, so if the path needs that step, the barrier may be higher.", "Where the potential has the limiting hop's saddle, the Ba that moves farthest has 5 O at 2.38 to 2.63 Å, 2 more O at 3.04 Å and 3 Ti at 3.12 to 3.24 Å (of the other atoms the nearest is Ba, at 2.82 Å). On the site that it leaves, its nearest O are 12 at 2.83 to 2.92 Å. If its nearest O at the saddle had stayed where they are in the perfect crystal, they would be 2.22 to 2.68 Å away.", "For comparison, r²SCAN by the DFT code puts the limiting saddle 0.09 eV above the same form of the interstitial, with the same correction for the cell's size, where HSE06 has 0.10.", "On the interstitial as r²SCAN had relaxed it, HSE06 found forces of 0.16 eV/Å (rms), and took 1 step, which moved atoms by up to 0.04 Å. On the saddle as r²SCAN had relaxed it, HSE06 found forces of 0.17 eV/Å (rms), and took 3 steps, which moved atoms by up to 0.13 Å."]}, "run_times": {"this_property": ["HSE06 single point, 17 runs: from 19 s (20 atoms, 3×3×3 k-mesh) to 77 s (81 atoms, 1 k-point, charged cell) on 16 vCPUs (AMD EPYC), summing to 17 min.", "The learned potential PET-MAD, relaxations and nudged elastic bands for an interstitial's hops (81 atoms, at least 6 paths, minima and saddles relaxed again with 321 atoms): 32 min on 16 vCPUs (Intel Xeon).", "The learned potential PET-OMat, relaxations and nudged elastic bands for an interstitial's hops (81 atoms, at least 6 paths, minima and saddles relaxed again with 321 atoms): 18 min on 16 vCPUs (AMD EPYC).", "The learned potential PET-OMat, finite-difference Hessian to precondition DFT's steps, 6 runs (81 atoms): 42 to 48 s each on 4 vCPUs (Intel Xeon), summing to 4.5 min.", "r²SCAN single point, 18 runs (81 atoms, 1 k-point, charged cell): 18 to 33 s each on 4 vCPUs (AMD EPYC), summing to 8.2 min.", "Together these used 19 vCPU-hours."]}}